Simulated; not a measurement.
{"series": "A metal's adatom takes a ligand from the terrace and desorbs (the metal and its face: Ru on Ru(10-10); the element that it takes: O; the atoms of that element that it already has: 1; its other ligands, which are O atoms: 0)", "what_changes": "the atoms of that element on the cell's terrace", "about": "These values are gathered from the members' own records, and the series may have further members that aren't given here. A pair of members is compared in the methods that have both. The methods disagree on it if two put it in opposite orders, each by more than any stated margin, and it's otherwise too close to tell if one is within that margin. Signs are counted likewise. A percentage is null where the mean size is within the margin. Agreement between methods doesn't show that they're right.", "quantities": [{"quantity": "the barrier to the ligand's uptake, from the lowest earlier minimum, in eV", "methods_and_checks": [{"for": ["1", "4"], "about": "Plane-wave PAW DFT on slabs in the DFT code, with no zero-point terms. A learned potential proposed the structures, r²SCAN+rVV10 converged them, and any other method is a single point on those. This sort of step hasn't been checked against measurements. In a related check of 14 measured bonds of H, O, Cl and I atoms to metals, r²SCAN+rVV10 overbound by a mean 12% (28% in the four with a halogen), where RPBE erred by 5%. The methods' agreement is therefore also counted without them. Each member's path starts from just one arrangement. So a difference of several tenths of an eV, or as much as a barrier itself, may only reflect the side from which the ligand comes, or a missed path."}, {"for": ["9"], "about": "Plane-wave PAW DFT on slabs in the DFT code, with no zero-point terms. A learned potential proposed the structures, r²SCAN+rVV10 converged them, and any other method is a single point on those. This sort of step hasn't been checked against measurements. In a related check of 14 measured bonds of H, O, Cl and I atoms to metals, r²SCAN+rVV10 overbound by a mean 12% (28% in the four with a halogen), where RPBE erred by 5%. RPBE has no dispersion term, so can put a state that dispersion binds, as it does a large adsorbed molecule, far too high. The methods' agreement is therefore also counted without it. Each member's path starts from just one arrangement. So a difference of several tenths of an eV, or as much as a barrier itself, may only reflect the side from which the ligand comes, or a missed path."}], "members": [{"member": "1", "note": "Its own record lists a doubt. The barrier's saddle is that of the approach across the terrace, with the new bond's atoms still 3.1 Å apart. The barrier counts from before a move of 2.3 Å to the path's start, whose own saddle wasn't located. ", "r²SCAN+rVV10": 0.47, "rev-vdW-DF2": 0.49, "RPBE": 0.42}, {"member": "4", "note": "Its own record lists a doubt. The barrier's saddle is that of the approach across the terrace, with the new bond's atoms still 3.0 Å apart.", "r²SCAN+rVV10": 0.32, "rev-vdW-DF2": 0.22, "RPBE": 0.15}, {"member": "9", "note": "Its own record lists a doubt. It counts from a form of the surface 0.24 eV below the prepared one. Its path ends 1.46 eV above the lowest adsorbed product found.", "r²SCAN+rVV10": 0.52, "rev-vdW-DF2": 0.49, "RPBE": 0.53}], "agreement": {"margin": 0.03, "rev-vdW-DF2 against r²SCAN+rVV10": {"on_each_member's_sign": {"agree": 3, "disagree": 0}, "on_each_pair's_order": {"agree": 2, "disagree": 0, "too_close_to_tell": 1}, "mean_difference": -0.0367, "mean_absolute_difference_as_percent_of_the_mean_size": 11.5, "mean_absolute_difference_in_changes_between_members_as_percent_of_their_mean_size": 60.0}, "RPBE against r²SCAN+rVV10": {"on_each_member's_sign": {"agree": 3, "disagree": 0}, "on_each_pair's_order": {"agree": 3, "disagree": 0}, "mean_difference": -0.07, "mean_absolute_difference_as_percent_of_the_mean_size": 17.6, "mean_absolute_difference_in_changes_between_members_as_percent_of_their_mean_size": 90.0}}}, {"quantity": "the reaction energy of the ligand's uptake, to the lowest adsorbed product found, in eV", "methods_and_checks": [{"for": ["1", "4"], "about": "Plane-wave PAW DFT on slabs in the DFT code, with no zero-point terms. A learned potential proposed the structures, r²SCAN+rVV10 converged them, and any other method is a single point on those. This sort of step hasn't been checked against measurements. In a related check of 14 measured bonds of H, O, Cl and I atoms to metals, r²SCAN+rVV10 overbound by a mean 12% (28% in the four with a halogen), where RPBE erred by 5%. The methods' agreement is therefore also counted without them."}, {"for": ["9"], "about": "Plane-wave PAW DFT on slabs in the DFT code, with no zero-point terms. A learned potential proposed the structures, r²SCAN+rVV10 converged them, and any other method is a single point on those. This sort of step hasn't been checked against measurements. In a related check of 14 measured bonds of H, O, Cl and I atoms to metals, r²SCAN+rVV10 overbound by a mean 12% (28% in the four with a halogen), where RPBE erred by 5%. RPBE has no dispersion term, so can put a state that dispersion binds, as it does a large adsorbed molecule, far too high. The methods' agreement is therefore also counted without it."}], "members": [{"member": "1", "note": "Its own record lists a doubt.", "r²SCAN+rVV10": -0.45, "rev-vdW-DF2": -0.45, "RPBE": -0.5}, {"member": "4", "note": "Its own record lists a doubt.", "r²SCAN+rVV10": -0.66, "rev-vdW-DF2": -0.78, "RPBE": -0.83}, {"member": "9", "note": "Its own record lists a doubt. It counts from a form of the surface 0.24 eV below the prepared one.", "r²SCAN+rVV10": -1.22, "rev-vdW-DF2": -1.29, "RPBE": -1.3}], "agreement": {"margin": 0.03, "rev-vdW-DF2 against r²SCAN+rVV10": {"on_each_member's_sign": {"agree": 3, "disagree": 0}, "on_each_pair's_order": {"agree": 3, "disagree": 0}, "mean_difference": -0.0633, "mean_absolute_difference_as_percent_of_the_mean_size": 8.2, "mean_absolute_difference_in_changes_between_members_as_percent_of_their_mean_size": 15.6}, "RPBE against r²SCAN+rVV10": {"on_each_member's_sign": {"agree": 3, "disagree": 0}, "on_each_pair's_order": {"agree": 3, "disagree": 0}, "mean_difference": -0.1, "mean_absolute_difference_as_percent_of_the_mean_size": 12.9, "mean_absolute_difference_in_changes_between_members_as_percent_of_their_mean_size": 15.6}}}, {"quantity": "the desorption energy of the lowest adsorbed product found, in eV", "methods_and_checks": [{"for": ["1", "4"], "about": "Plane-wave PAW DFT on slabs in the DFT code, with no zero-point terms. A learned potential proposed the structures, r²SCAN+rVV10 converged them, and any other method is a single point on those. This sort of step hasn't been checked against measurements. In a related check of 14 measured bonds of H, O, Cl and I atoms to metals, r²SCAN+rVV10 overbound by a mean 12% (28% in the four with a halogen), where RPBE erred by 5%. The methods' agreement is therefore also counted without them."}, {"for": ["9"], "about": "Plane-wave PAW DFT on slabs in the DFT code, with no zero-point terms. A learned potential proposed the structures, r²SCAN+rVV10 converged them, and any other method is a single point on those. This sort of step hasn't been checked against measurements. In a related check of 14 measured bonds of H, O, Cl and I atoms to metals, r²SCAN+rVV10 overbound by a mean 12% (28% in the four with a halogen), where RPBE erred by 5%. RPBE has no dispersion term, so can put a state that dispersion binds, as it does a large adsorbed molecule, far too high. The methods' agreement is therefore also counted without it."}], "members": [{"member": "1", "note": "Its own record lists a doubt.", "r²SCAN+rVV10": 6.94, "rev-vdW-DF2": 6.59, "RPBE": 5.17}, {"member": "4", "note": "Its own record lists a doubt.", "r²SCAN+rVV10": 6.82, "rev-vdW-DF2": 6.39, "RPBE": 4.94}, {"member": "9", "note": "Its own record lists a doubt.", "r²SCAN+rVV10": 4.21, "rev-vdW-DF2": 3.75, "RPBE": 2.21}], "agreement": {"margin": 0.03, "rev-vdW-DF2 against r²SCAN+rVV10": {"on_each_member's_sign": {"agree": 3, "disagree": 0}, "on_each_pair's_order": {"agree": 3, "disagree": 0}, "mean_difference": -0.413, "mean_absolute_difference_as_percent_of_the_mean_size": 6.9, "mean_absolute_difference_in_changes_between_members_as_percent_of_their_mean_size": 4.0}, "RPBE against r²SCAN+rVV10": {"on_each_member's_sign": {"agree": 3, "disagree": 0}, "on_each_pair's_order": {"agree": 3, "disagree": 0}, "mean_difference": -1.88, "mean_absolute_difference_as_percent_of_the_mean_size": 31.4, "mean_absolute_difference_in_changes_between_members_as_percent_of_their_mean_size": 8.4}}}, {"quantity": "the reaction energy, to the product in the gas, in eV", "methods_and_checks": [{"for": ["1", "4"], "about": "Plane-wave PAW DFT on slabs in the DFT code, with no zero-point terms. A learned potential proposed the structures, r²SCAN+rVV10 converged them, and any other method is a single point on those. This sort of step hasn't been checked against measurements. In a related check of 14 measured bonds of H, O, Cl and I atoms to metals, r²SCAN+rVV10 overbound by a mean 12% (28% in the four with a halogen), where RPBE erred by 5%. The methods' agreement is therefore also counted without them."}, {"for": ["9"], "about": "Plane-wave PAW DFT on slabs in the DFT code, with no zero-point terms. A learned potential proposed the structures, r²SCAN+rVV10 converged them, and any other method is a single point on those. This sort of step hasn't been checked against measurements. In a related check of 14 measured bonds of H, O, Cl and I atoms to metals, r²SCAN+rVV10 overbound by a mean 12% (28% in the four with a halogen), where RPBE erred by 5%. RPBE has no dispersion term, so can put a state that dispersion binds, as it does a large adsorbed molecule, far too high. The methods' agreement is therefore also counted without it."}], "members": [{"member": "1", "note": "Its own record lists a doubt.", "r²SCAN+rVV10": 6.49, "rev-vdW-DF2": 6.14, "RPBE": 4.67}, {"member": "4", "note": "Its own record lists a doubt.", "r²SCAN+rVV10": 6.16, "rev-vdW-DF2": 5.61, "RPBE": 4.11}, {"member": "9", "note": "Its own record lists a doubt. It counts from a form of the surface 0.24 eV below the prepared one.", "r²SCAN+rVV10": 2.99, "rev-vdW-DF2": 2.45, "RPBE": 0.91}], "agreement": {"margin": 0.03, "rev-vdW-DF2 against r²SCAN+rVV10": {"on_each_member's_sign": {"agree": 3, "disagree": 0}, "on_each_pair's_order": {"agree": 3, "disagree": 0}, "mean_difference": -0.48, "mean_absolute_difference_as_percent_of_the_mean_size": 9.2, "mean_absolute_difference_in_changes_between_members_as_percent_of_their_mean_size": 5.7}, "RPBE against r²SCAN+rVV10": {"on_each_member's_sign": {"agree": 3, "disagree": 0}, "on_each_pair's_order": {"agree": 3, "disagree": 0}, "mean_difference": -1.98, "mean_absolute_difference_as_percent_of_the_mean_size": 38.0, "mean_absolute_difference_in_changes_between_members_as_percent_of_their_mean_size": 7.4}}}]}